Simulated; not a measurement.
{"formula": "ScVB4", "space_group": "P6/mmm", "property": "Bader charges", "method": {"name": "r²SCAN, with Bader's analysis of the density", "program": "our DFT code", "known_error": "In our tests on over 100 crystals, our DFT code's and VASP's mean charges of an element differed by 0.01 e in the median, and by about 0.3 e at most, in perchlorates, where our DFT code's match a calculation with all the electrons."}, "notes": ["A Bader charge is not an oxidation state: in a salt it's usually smaller, and in an alloy it also counts how the atoms share the space.", "Our own script averages the atoms' charges, and gives any maximum of the density on a bond between two like atoms of a non-metal or metalloid to those atoms.", "Electrons between the atoms, as in an electride, count as an atom's unless the density has a maximum there."], "structure": {"cell": {"a": 3.03, "c": 6.617}, "sites": [["Sc", "1a", 0, 0, 0], ["V", "1b", 0, 0, 0.5], ["B", "4h", "1/3", "2/3", 0.2698]], "relaxed_in": "r²SCAN", "starting_structure": "a calculated one, made by putting other elements into a structure from the Materials Project or the Crystallography Open Database and relaxing it with the learned potential PET-OMat"}, "values": {"mean_charges_e": {"Sc": 1.49, "V": 1.37, "B": -0.72}, "mean_basin_volumes_Å3": {"Sc": 9.2, "V": 8.2, "B": 8.8}}, "ground_state": {"method": "r²SCAN", "program": "our DFT code", "energy_above_hull_meV_per_atom": 0, "magnetic_order": "none"}, "run_times": {"this_property": ["Our DFT code, r²SCAN single point with Bader charges (6 atoms, 2,048 k-points): 14 s on 4 vCPUs (AMD EPYC)."]}}